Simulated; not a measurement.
{"formula": "BiMnSn2Te5", "space_group": "P2_1", "property": "altermagnetism and spin splitting", "method": {"name": "r²SCAN+rVV10", "program": "dft", "known_error": "Its classing of a given order agreed with a second analysis for all 137 antiferromagnets in our tests, so it is as sure as the calculated order and structure."}, "notes": ["The values leave out spin–orbit coupling.", "The remaining notes are on the crystal's structure and ground state.", "Without spin–orbit coupling, the gap in r²SCAN+rVV10 of a compound of Pb, Bi or Po can be far wider than the real one, as it is in PbTe and Bi₂Te₃.", "r²SCAN+rVV10 can choose the wrong magnetic order, or give one to a crystal that really has none."], "structure": {"cell": {"a": 4.328, "b": 13.731, "c": 9.829, "beta": 102.27}, "sites": [["Bi", "2a", 0.2009, 0, 0.4326], ["Mn", "2a", 0.4754, 0.4456, 0.9348], ["Sn", "2a", 0.0246, 0.32, 0.2609], ["Sn", "2a", 0.1054, 0.6807, 0.2232], ["Te", "2a", 0.062, 0.0544, 0.1393], ["Te", "2a", 0.2704, 0.6561, 0.5305], ["Te", "2a", 0.3425, 0.3459, 0.6913], ["Te", "2a", 0.3708, 0.0159, 0.7975], ["Te", "2a", 0.4453, 0.2728, 0.0574]], "relaxed_in": "r²SCAN+rVV10", "starting_structure": "a calculated one from the Alexandria database"}, "values": {"is_altermagnet": false, "largest_spin_moment_within_a_sphere_μB": 3.92, "best_other_order_less_best_altermagnet_meV_per_magnetic_atom": -40}, "ground_state": {"method": "r²SCAN+rVV10", "program": "dft", "energy_above_hull_meV_per_atom": 88, "magnetic_order": "antiferromagnetic"}, "notes_on_the_results": {"notes": ["In the calculated order, spins are opposed in all of the Mn–Mn pairs at 4.33 Å. The real crystal's pattern can be another.", "It isn't an altermagnet, since a translation takes one spin's atoms to the other's, which makes the two spins' bands the same at every k-point. Of the orders that were searched, the best altermagnet lies 40 meV per Mn higher. That compares the best order of each sort on the structure and k-points of the search's rougher runs, and so leaves out what each gains by relaxing.", "The remaining notes are on the crystal's structure and ground state.", "The crystal's relaxation began in space group Cmc2_1 with 18 atoms in the primitive cell, and didn't keep that symmetry."]}}